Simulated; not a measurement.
{"step": "Ir(CH2CHCH2)(CO)3* + O* → Ir(CO)3* + CH2CH(CH2)O*", "face": "Ir(211)", "about": "Part of a network of reactions for the thermal atomic layer deposition of Ir on itself. The slab was cut from the crystal at rev-vdW-DF2's lattice (a = 3.859 Å), and is 8.5 Å thick, with its lowest 50% of atoms held. It has (111) terraces three atoms wide, between (100) steps. In rev-vdW-DF2's tests of this slab with Cl, CO and an adatom, a finer k-mesh than the energies' moved an energy of adsorption by up to 0.008 eV (0.4%), a wider cell (where the site was the same) by 0.009 eV (0.5%), and more held layers by 0.02 eV (1.2%), where the percentages are of those energies' mean size.", "method": "Plane-wave PAW DFT in our DFT code. rev-vdW-DF2 made the structures and vibrations, from starts that learned potentials proposed, and r²SCAN+rVV10, optB88-vdW and RPBE are single points on those structures. optB88-vdW is close kin to rev-vdW-DF2, so their agreement shows little, and RPBE has no dispersion, so it binds large fragments too weakly. A star marks what is adsorbed. Each fragment is alone in its cell on a clean face, where a film that grows is crowded and rough. Energies are electronic, with no zero-point energy unless they say so. The slab is Ir120, with its lowest 60 atoms held, in a cell of 1.82 nm² by 25 Å, with a dipole correction. Its k-mesh is 2×2 shifted for structures and 2×2 shifted for energies, which are extrapolated from a Gaussian smearing of 0.2 eV. Each energy had a search for lower electronic states. rev-vdW-DF2's also tested for a magnet, and the other methods have spin only where it found one. Wavenumbers are with the slab held still, so by the reduced mass the stretch of a bond to one of its atoms is too low, by up to about half where that atom is much the lighter. Reactants and products are each at their lowest found, and apart, from runs that aren't among those timed here. For a metal complex that any cycle doses, a whole silane, H2, O2, O3 and N2O, that is only among the forms in which it lands from the gas. Atoms count as bonded within 1.22 times the sum of their covalent radii plus 0.1 Å, and hollows of different stacking aren't told apart.", "search": "The learned potential PET-MAD began 64 scans, and refined the lowest. Another learned potential climbed from 32 copies of the lowest tops. A second search began from a low pose of Ir(CH2CHCH2)(CO)3* that DFT had relaxed. DFT tried 1 of the lowest paths, and a lower one may exist. Moves between sites and conformers are taken to be faster than the step. One calculator jumped between all these structures, which is the likely cause of any warning on its trajectory's energy.", "known_errors": ["Against 15 barriers of small molecules on Ru, Rh, Ir and NiAl, derived from measurements (three are those of functionals that match molecular beams, one of them RPBE), the mean absolute error was 0.41 eV (46% of the mean size) in rev-vdW-DF2, 0.50 (55%) in r²SCAN+rVV10, 0.35 (39%) in optB88-vdW and 0.16 (18%) in RPBE. On average rev-vdW-DF2 put the 7 from the gas 0.56 eV (77%) too low, the 5 splittings on the surface 0.29 eV (31%) too low and the 3 recombinations 0.28 eV (22%) too high. In rev-vdW-DF2, 29 differences between them of over 0.2 eV (0.87 on average) were 58% off, and 86% had the right sign. So rev-vdW-DF2 missed our pass mark (0.2 eV and 25%, with differences under 50% off and 85% right in sign). RPBE met it. Trends between faces are barely tested. No measured case had a halogen, a precursor or a large ligand, or was on Mo or a silicide.", "In all 26 whole reactions that were checked against tabulated enthalpies (of metal halides, carbonyls and RuO₄), all four methods put the way from the gaseous precursor to the film too far uphill, by a mean 1.6 to 1.9 eV a molecule (47% to 57% of the mean size). Their spread doesn't show this error, and how it's shared among the steps is unknown.", "A random 162 steps were searched again on PET-MAD alone, about three times as hard and from another seed. In rev-vdW-DF2 its top was over 0.1 eV lower (about 14% of a typical barrier) in 24, and that much higher in 11. Only 10 of the lower ones were converged saddles that lead to the products, and those were at most 0.5 eV lower.", "As a test of the program alone, VASP made r²SCAN+rVV10 single points on the same structures for 1099 steps of smaller fragments without spin. Its barriers differed from our DFT code's by a mean 0.004 eV (0.6% of their mean size), and by at most 0.03."], "outcome": "On the lowest proposed path DFT couldn't converge this step's saddle, so the barrier is only an estimate, which may be too high or too low. The top is no stationary point: DFT relaxed it with its reacting coordinates held where PET-MAD's path was highest, and with springs on any other bond within the adsorbate that was about to part. Its distances from the slab were held too, as a first relaxation slid away from that point or was otherwise unsound. ", "reaction_energy_eV": {"rev-vdW-DF2": -0.44, "r²SCAN+rVV10": -0.39, "optB88-vdW": -0.43, "RPBE": -0.74, "range": "0.35 eV, 70% of their mean size (0.05 eV without RPBE)", "signs": "agree"}, "in_rev-vdW-DF2": {"apart": {"Ir(CH2CHCH2)(CO)3*": "Ir to 4 Ir; C to 2 Ir; C to 1 Ir (×4)", "O*": "O to 2 Ir", "Ir(CO)3*": "Ir to 5 Ir; C to 1 Ir (×2)", "CH2CH(CH2)O*": "C to 1 Ir (×2); O to 1 Ir"}, "at_the_top": {"bonds_to_the_slab_Å": {"Ir1–Ir(s)": [2.65, 2.77, 2.85], "C7–Ir(s)": [2.11], "C10–Ir(s)": [1.92], "C12–Ir(s)": [2.0], "O16–Ir(s)": [2.06, 2.11]}, "own_bonds_Å": {"C2–C5": 1.42, "C5–C7": 1.49, "Ir1–C10": 2.21, "C10–O11": 1.18, "Ir1–C12": 2.08, "C12–O13": 1.19, "Ir1–C14": 1.82, "C14–O15": 1.16, "Ir1–O16": 2.25}, "bader_charge_e": -0.86, "bader_charges_e": {"Ir1": 0.55, "C2": -0.11, "C5": 0.14, "C7": -0.15, "C10": 0.79, "O11": -1.07, "C12": 0.79, "O13": -1.08, "C14": 0.97, "O15": -1.09, "O16": -0.84}, "work_function_eV": {"clean": 5.53, "with_it": 5.48}, "d_band_centre_of_the_bonded_atoms_when_clean_eV": -2.08, "largest_move_of_a_slab_atom_Å": 0.26}}, "notes": ["Whatever has over nine atoms other than H is in a wider cell than the rest. Each energy is taken against its own cell's clean slab.", "Past the top further bonds part, to give Ir(CH2CH(CH2)O)(CO)2* + CO*, so the path doesn't end at the equation's products, and any backward rate follows only from detailed balance."], "run_times": ["a search for a fragment's poses with the learned potential PET-MAD (135 atoms): 3,996 s on 16 vCPUs (Intel Xeon).", "a search for a step's saddles with the learned potential PET-MAD, 2 runs (136 atoms): 6,193 to 10,395 s each on 16 vCPUs (AMD EPYC, Intel Xeon).", "rev-vdW-DF2 search for a saddle and its ends in our DFT code, with the learned potential PET-MAD choosing the steps, 2 runs (136 atoms): 8,449 to 12,583 s each on 16 vCPUs (AMD EPYC, Intel Xeon).", "rev-vdW-DF2 relaxation of a slab in our DFT code (120 atoms): 117 s on 16 vCPUs (AMD EPYC).", "rev-vdW-DF2 single point on a slab in our DFT code, with a search for lower electronic states, 3 runs (120 to 136 atoms): 74 to 1,044 s each on 16 vCPUs (AMD EPYC, Intel Xeon).", "r²SCAN+rVV10 single point on a slab in our DFT code, with a search for lower electronic states, 2 runs (120 to 136 atoms): 294 to 317 s each on 16 vCPUs (AMD EPYC).", "optB88-vdW single point on a slab in our DFT code, with a search for lower electronic states, 2 runs (120 to 136 atoms): 106 to 138 s each on 16 vCPUs (AMD EPYC).", "RPBE single point on a slab in our DFT code, with a search for lower electronic states, 2 runs (120 to 136 atoms): 81 to 218 s each on 16 vCPUs (AMD EPYC, Intel Xeon).", "searches for saddles and their ends with a learned potential, and not DFT (136 atoms): 32 s on one shared H100.", "rev-vdW-DF2 relaxation of a held top in our DFT code, with the learned potential PET-MAD choosing the steps, 2 runs (136 atoms): 231 to 308 s each on 16 vCPUs (AMD EPYC).", "rev-vdW-DF2 force constants of an adsorbate by finite differences in our DFT code, 3 runs (136 atoms): 1,247 to 3,110 s each on 16 vCPUs (AMD EPYC, Intel Xeon)."]}